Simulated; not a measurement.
{"formula": "Y8Sn3GeTe4", "space_group": "R-3m", "property": "band gap", "method": {"name": "HSE06, without phonons or spin–orbit coupling, but for the values that name the coupling", "program": "dft", "known_error": "In our tests HSE06 closed several narrow gaps, of up to 0.3 eV, and an optical one of 0.75 eV. A zero can also be false where the real crystal has a lower symmetry."}, "notes": ["The calculation keeps the crystal's symmetry, so it could miss a gap that needs orbitals or charges to order, or atoms to pair."], "caution": "The crystal's structure or ground state is in some doubt; see the notes after the results.", "values": {"band_gap_eV": 0.0, "band_gap_with_spin_orbit_eV": 0.0}, "structure": {"cell": {"a": 8.687, "c": 21.457}, "sites": [["Y", "6c", 0, 0, 0.2455], ["Y", "18h", 0.1621, 0.8379, 0.5763], ["Sn", "9d", 0.5, 0, 0.5], ["Ge", "3b", 0, 0, 0.5], ["Te", "3a", 0, 0, 0], ["Te", "9e", 0.5, 0, 0]], "relaxed_in": "r²SCAN+rVV10", "starting_structure": "a calculated one from the Alexandria database"}, "ground_state": {"method": "r²SCAN+rVV10", "program": "dft", "energy_above_hull_meV_per_atom": 16, "band_gap_eV": 0.0, "band_gap_with_spin_orbit_eV": 0.0, "magnetic_order": "none"}, "notes_on_the_results": {"notes": ["The valence and conduction bands overlap, by at least 0.13 eV.", "When HSE06 is made self-consistent with spin–orbit coupling, any gap is still under 0.05 eV.", "The remaining notes are on the crystal's structure and ground state.", "The ground state's bands, in r²SCAN+rVV10, touch or overlap only slightly, and that functional can close a real gap."]}, "run_times": {"this_property": ["HSE06 single point with band energies (16 atoms, 3×3×3 k-mesh, bands at 10 k-points): 60 s on 16 vCPUs (Intel Xeon).", "HSE06+SOC single point with band energies (16 atoms, 3×3×3 k-mesh, bands at 4 k-points): 18 min on 16 vCPUs (Intel Xeon).", "Together these used 5.2 vCPU-hours."]}}